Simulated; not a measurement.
{"material": "Lu on 6H-SiC(0001)", "family": "contacts to silicon carbide", "design": {"semiconductor": "6H-SiC", "face": "(0001)", "contact": "Lu"}, "name": "Lu on 6H-SiC(0001)", "semiconductor": "6H-SiC", "semiconductor_face": "(0001)", "contact": "Lu", "contact_structure": "hcp", "contact_space_group": "P6_3/mmc", "spin": "none, so any magnetic order is left out", "terminating_element": null, "segregated_element": null, "method": "Periodic cells of alternating semiconductor and contact, each with two interfaces and its own orientation of the contact, which takes the strain. The learned potential PET-MAD chose each cell's endings and arrangement. Our DFT code then relaxed all but the semiconductor's middle in r²SCAN (PAW, 480 eV). A barrier joins r²SCAN's Fermi level to the bulk's HSE06 band edges through the electrostatic potential in that middle, with spin–orbit coupling in the valence edge. It is the named face's, and the interface energy is the mean of that face's and the opposite one's. The interface energy is against the bulk semiconductor and the strained contact, whose strain energy is the learned potential's, at the chemical potentials given, which are in the middle of any range that is left free, and against the pure element for any added atoms. That with no reservoir has each cell at the potentials that favour it least, of those that the two crystals allow. A relaxation has settled once its forces are under 0.12 eV/Å and the next step promises under 0.03 eV, or once they are under 0.35 eV/Å and two steps have gained under 0.03 eV.", "check_against_measurements": {"summary": "This method failed its comparison with measurements on such contacts. Against 8 published barriers of cleanly laid or reacted contacts on bare 6H-SiC, it was 0.39 eV off (root mean square), and 0.18 eV too high on average. Seven more, on oxygen-covered 3C-SiC, were 0.71 eV too low. Over all 15, the difference between two contacts was 0.51 eV off, which is worse than the 0.41 eV of predicting none, and had the right sign in only 12 of 23 pairs that differ by 0.2 eV or more. Most compounds, and interface energies, are unchecked. The calculated gaps are 0.11 to 0.14 eV under the measured ones in Hara's thesis (Kyoto University). So these values are this method's, and aren't known to be a real contact's.", "properties": {}}, "known_limit": "Where our DFT code holds a lanthanide's 4f shell in the core, it uses pslibrary's PAW files with an added f projector. That projector was set by agreement with VASP, so a repeat in VASP isn't wholly independent.", "notes": ["with one cell, the barrier is that of the arrangement found, and another search could give a different one", "on this polar face the barrier is rough, as the potential's slope in the semiconductor's middle is followed in a straight line to the face", "the 4f electrons of Lu are held in the core, as for a trivalent atom", "every interface is clean and at 0 K; the search lets the outer 3 to 4 Å of each crystal mix, which for a reactive metal can take up most or all of the contact, as that may be only 11 Å thick", "the search is short and can miss the lowest arrangement, and the barriers have no image lowering or band bending", "the k-mesh is shifted to leave out the zone's centre, so states at a band's very edge aren't sampled; a negative barrier means that the Fermi level lies in the band, and its size is rough", "VASP supplied the band edges' small steps from the k-mesh to the true extrema, and the spin–orbit shift", "the search could add or remove outer atoms, so the element that meets the contact needn't be the one that usually ends this face"], "electron_barrier_eV": 0.65, "hole_barrier_eV": 2.25, "hse06_band_gap_eV": 2.91, "interface_energy_J_per_m2": 0.28, "interface_energy_with_no_reservoir_J_per_m2": 0.36, "values_are": "means over the cells", "cells_without_a_result": 0, "barrier_standard_error_eV": 0.27, "barrier_standard_error_is": "from the 0.27 eV by which such a contact's cells usually scatter", "chemical_potentials_against_the_elements_eV": {"Si": -0.36, "C": -0.36, "Lu": 0.0}, "cells": [{"contact_face": "(0001)", "contact_strains_percent": [1.0, 1.0], "area_angstrom2": 32.8, "formula": "C37Lu17Si38", "electron_barrier_eV": 0.65, "hole_barrier_eV": 2.25, "interface_energy_J_per_m2": 0.28, "rough_electron_barrier_at_the_opposite_face_eV": 1.14, "k_mesh": [6, 6, 1], "largest_force_eV_per_angstrom": 0.087, "relaxation_settled": true, "thickest_mixed_layer_angstrom": 1.4, "contact_atoms": 17, "contact_atoms_over_3.6_angstrom_from_the_semiconductors": 8, "structure_from_the_learned_potential": {"lattice_angstrom": [[6.153, 0.0, 0.0], [-3.077, 5.329, 0.0], [0.676, -0.507, 38.609]], "species": ["Lu", "Lu", "Lu", "C", "Si", "Lu", "Lu", "C", "C", "C", "C", "Si", "Si", "Si", "Si", "C", "C", "C", "C", "Si", "Si", "Si", "Si", "C", "C", "C", "C", "Si", "Si", "Si", "Si", "C", "C", "C", "C", "Si", "Si", "Si", "Si", "C", "C", "C", "C", "Si", "Si", "Si", "Si", "C", "C", "C", "C", "Si", "Si", "Si", "Si", "C", "C", "C", "C", "Si", "Si", "Si", "Si", "C", "C", "C", "C", "Si", "Si", "Si", "Si", "C", "C", "C", "C", "Si", "Si", "Si", "Si", "Si", "Lu", "Lu", "Lu", "Lu", "Lu", "Lu", "Lu", "Lu", "Lu", "Lu", "Lu", "Lu"], "cartesian_positions_angstrom": [[0.356, 4.03, -14.872], [0.298, 0.644, -14.896], [3.547, 2.304, -14.89], [-0.611, 2.372, -13.451], [4.64, 0.907, -12.512], [-1.549, 4.247, -12.263], [1.437, 2.573, -12.082], [4.62, 0.892, -10.474], [3.088, 3.549, -10.427], [1.531, 0.869, -10.413], [-0.011, 3.564, -10.409], [1.544, 4.458, -9.807], [3.094, 1.764, -9.797], [-0.023, 1.764, -9.771], [-1.54, 4.449, -9.658], [1.541, 4.448, -7.895], [3.083, 1.77, -7.891], [-0.009, 1.772, -7.878], [-1.541, 4.44, -7.814], [1.54, 2.665, -7.261], [3.088, 0.004, -7.233], [4.612, 2.653, -7.227], [6.142, 0.004, -7.226], [-0.004, 0.001, -5.339], [4.613, 2.661, -5.34], [3.079, 0.001, -5.344], [1.538, 2.665, -5.359], [1.537, 4.439, -4.718], [3.074, 1.776, -4.719], [-1.538, 4.441, -4.72], [0.001, 1.777, -4.719], [1.538, 4.441, -2.831], [3.077, 1.776, -2.831], [-1.538, 4.441, -2.831], [0.0, 1.776, -2.831], [0.0, 3.553, -2.204], [1.538, 0.888, -2.204], [3.077, 3.553, -2.204], [4.615, 0.888, -2.204], [0.0, 3.553, -0.317], [1.538, 0.888, -0.317], [3.077, 3.553, -0.317], [4.615, 0.888, -0.317], [0.0, 0.0, 0.314], [4.615, 2.664, 0.314], [3.077, 0.0, 0.314], [1.538, 2.664, 0.314], [0.0, 0.0, 2.206], [4.615, 2.664, 2.206], [3.077, 0.0, 2.206], [1.538, 2.664, 2.206], [0.0, 3.553, 2.831], [1.538, 0.888, 2.831], [3.077, 3.553, 2.831], [4.615, 0.888, 2.831], [0.0, 3.553, 4.728], [1.537, 0.89, 4.728], [3.076, 3.554, 4.716], [4.616, 0.89, 4.728], [1.544, 4.439, 5.341], [3.076, 1.783, 5.341], [-1.544, 4.439, 5.341], [-0.0, 1.777, 5.353], [-1.547, 4.436, 7.238], [1.548, 4.436, 7.238], [3.077, 1.788, 7.238], [0.001, 1.777, 7.263], [-0.0, 5.33, 7.813], [4.613, 2.667, 7.876], [-3.076, 5.327, 7.876], [1.541, 2.667, 7.876], [-0.003, 5.328, 9.666], [4.614, 2.663, 9.804], [3.074, 5.333, 9.805], [1.535, 2.664, 9.808], [3.076, 1.73, 10.388], [-1.503, 4.462, 10.39], [1.499, 4.465, 10.39], [-0.002, 1.777, 10.42], [3.084, 0.028, 12.543], [1.539, 2.68, 12.759], [-1.538, 2.675, 12.762], [-3.068, 5.329, 12.761], [0.002, 5.321, 15.294], [0.001, 1.774, 15.684], [3.076, 3.55, 15.674], [4.067, 1.737, 18.265], [1.014, 3.601, 18.264], [-1.999, 5.311, 18.265], [3.073, 3.553, 20.968], [0.005, 5.325, 20.997], [0.003, 1.776, 20.871]]}, "structure_relaxed_in_r2scan": {"lattice_angstrom": [[6.153, 0.0, 0.0], [-3.077, 5.329, 0.0], [0.644, -0.495, 38.745]], "species": ["Lu", "Lu", "Lu", "C", "Si", "Lu", "Lu", "C", "C", "C", "C", "Si", "Si", "Si", "Si", "C", "C", "C", "C", "Si", "Si", "Si", "Si", "C", "C", "C", "C", "Si", "Si", "Si", "Si", "C", "C", "C", "C", "Si", "Si", "Si", "Si", "C", "C", "C", "C", "Si", "Si", "Si", "Si", "C", "C", "C", "C", "Si", "Si", "Si", "Si", "C", "C", "C", "C", "Si", "Si", "Si", "Si", "C", "C", "C", "C", "Si", "Si", "Si", "Si", "C", "C", "C", "C", "Si", "Si", "Si", "Si", "Si", "Lu", "Lu", "Lu", "Lu", "Lu", "Lu", "Lu", "Lu", "Lu", "Lu", "Lu", "Lu"], "cartesian_positions_angstrom": [[0.395, 4.037, -14.825], [0.267, 0.613, -14.893], [3.575, 2.307, -14.892], [-0.543, 2.377, -13.456], [4.602, 0.991, -12.511], [-1.592, 4.181, -12.246], [1.462, 2.557, -12.052], [4.622, 0.906, -10.491], [3.083, 3.552, -10.42], [1.529, 0.863, -10.419], [-0.016, 3.565, -10.41], [1.54, 4.47, -9.816], [3.094, 1.762, -9.799], [-0.025, 1.764, -9.776], [-1.542, 4.454, -9.661], [1.538, 4.455, -7.895], [3.082, 1.77, -7.887], [-0.009, 1.774, -7.877], [-1.542, 4.441, -7.819], [1.539, 2.669, -7.267], [3.085, 0.005, -7.234], [4.611, 2.655, -7.231], [6.142, 0.005, -7.23], [-0.004, 0.002, -5.339], [4.613, 2.662, -5.34], [3.079, 0.001, -5.341], [1.538, 2.666, -5.358], [1.538, 4.44, -4.72], [3.075, 1.777, -4.721], [-1.539, 4.441, -4.721], [0.001, 1.778, -4.721], [1.538, 4.441, -2.831], [3.077, 1.776, -2.831], [-1.538, 4.441, -2.831], [0.0, 1.776, -2.831], [0.0, 3.553, -2.204], [1.538, 0.888, -2.204], [3.077, 3.553, -2.204], [4.615, 0.888, -2.204], [0.0, 3.553, -0.317], [1.538, 0.888, -0.317], [3.077, 3.553, -0.317], [4.615, 0.888, -0.317], [0.0, 0.0, 0.314], [4.615, 2.664, 0.314], [3.077, 0.0, 0.314], [1.538, 2.664, 0.314], [0.0, 0.0, 2.206], [4.615, 2.664, 2.206], [3.077, 0.0, 2.206], [1.538, 2.664, 2.206], [0.0, 3.553, 2.831], [1.538, 0.888, 2.831], [3.077, 3.553, 2.831], [4.615, 0.888, 2.831], [0.0, 3.552, 4.722], [1.539, 0.888, 4.723], [3.077, 3.553, 4.714], [4.616, 0.888, 4.722], [1.542, 4.439, 5.341], [3.077, 1.78, 5.342], [-1.541, 4.439, 5.342], [0.001, 1.776, 5.347], [-1.542, 4.438, 7.233], [1.545, 4.439, 7.232], [3.078, 1.783, 7.233], [0.001, 1.777, 7.243], [0.001, 5.329, 7.838], [4.617, 2.664, 7.871], [-3.075, 5.33, 7.868], [1.539, 2.666, 7.869], [0.001, 5.331, 9.698], [4.621, 2.662, 9.786], [3.079, 5.333, 9.782], [1.538, 2.667, 9.783], [3.076, 1.752, 10.407], [-1.514, 4.453, 10.407], [1.517, 4.459, 10.409], [0.006, 1.776, 10.403], [3.114, -0.006, 12.664], [1.553, 2.674, 12.732], [-1.541, 2.656, 12.706], [-3.033, 5.319, 12.733], [-0.016, 5.332, 15.399], [-0.01, 1.786, 15.781], [3.079, 3.555, 15.745], [4.048, 1.737, 18.357], [0.992, 3.606, 18.34], [-2.013, 5.313, 18.353], [3.046, 3.551, 21.063], [-0.003, 5.308, 21.15], [-0.009, 1.775, 20.949]]}}], "notes_on_the_results": {"notes": ["the search could add or remove atoms at the chemical potentials given, as if from a reservoir, and the interface energy includes what that gained; had the two crystals been their only source, with pure elements left over, the same cells would give 0.36 J/m², or less if those elements reacted in turn"]}, "run_times": ["structure search with the learned potential PET-MAD (92 atoms): 507 s on 16 vCPUs (AMD EPYC).", "r²SCAN relaxation in our DFT code (92 atoms): 388 s on 16 vCPUs (AMD EPYC).", "r²SCAN single point in our DFT code (92 atoms): 381 s on 16 vCPUs (AMD EPYC)."]}